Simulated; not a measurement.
{"fragment": "CH3CH2CH3", "formula": "C3H8", "face": "CsCl-type RuSi(110)", "about": "Part of a network of reactions for the thermal atomic layer deposition of RuSi on itself. The slab was cut from the crystal at rev-vdW-DF2's lattice (a = 2.931 Å), and is 6.3 Å thick, with its lowest 50% of atoms held and Ru and Si outermost. In rev-vdW-DF2 it had the lowest surface energy of 8 endings of 5 low-index faces that aren't polar, each in its smallest cell, at chemical potentials midway between those of the film's equilibria with its two neighbouring solids. In rev-vdW-DF2's tests of this slab with Cl, CO and an adatom, a finer k-mesh than the energies' moved an energy of adsorption by up to 0.03 eV (1.5%), a wider cell (where the site was the same) by 0.02 eV (1.1%), and more held layers by 0.04 eV (2.2%), where the percentages are of those energies' mean size. The film is taken to be this form of the crystal, though it may grow in another, or be amorphous.", "method": "Plane-wave PAW DFT. rev-vdW-DF2 made the structures and vibrations, from starts that learned potentials proposed, and r²SCAN+rVV10, optB88-vdW and RPBE are single points on those structures. optB88-vdW is close kin to rev-vdW-DF2, so their agreement shows little, and RPBE has no dispersion, so it binds large fragments too weakly. A star marks what is adsorbed. Each fragment is alone in its cell on a clean face, where a film that grows is crowded and rough. Energies are electronic, with no zero-point energy unless they say so. The slab is Ru32Si32, with its lowest 32 atoms held, in a cell of 0.97 nm² by 25 Å, with a dipole correction. Its k-mesh is 2×2 shifted for structures and 3×3 for energies, which are extrapolated from a Gaussian smearing of 0.2 eV. Each energy had a search for lower electronic states. rev-vdW-DF2's also tested for a magnet, and the other methods have spin only where it found one. Free molecules and solids were relaxed in rev-vdW-DF2 too, in cells and meshes of their own, and each method has one cutoff for them and the slab. Atoms count as bonded within 1.22 times the sum of their covalent radii plus 0.1 Å, and hollows of different stacking aren't told apart. Wavenumbers are with the slab held still, so by the reduced mass the stretch of a bond to one of its atoms is too low, by up to about half where that atom is much the lighter.", "search": "The learned potential PET-MAD relaxed 112 starts, which were made by docking it at random sites. It then tried 64 changes to the lowest. Another learned potential relaxed 144 more starts. DFT relaxed 5 of the proposed structures.", "known_errors": ["Against 9 binding energies of H, O and small molecules on Ru, Rh and Ir, derived from measurements, the mean absolute error was 0.33 eV (29% of the mean size) in rev-vdW-DF2, 0.49 (43%) in r²SCAN+rVV10, 0.33 (29%) in optB88-vdW and 0.29 (25%) in RPBE. In rev-vdW-DF2, all of them were too strong. RPBE's error is mostly that of NH₃ and two alkanes, which it binds too weakly or not at all. In rev-vdW-DF2, 7 differences between them of over 0.2 eV (0.61 on average) were 25% off, and 100% had the right sign. So rev-vdW-DF2 missed our pass mark (0.2 eV and 25%, with differences under 50% off and 85% right in sign). Trends between faces are barely tested. No measured case had a halogen, a precursor or a large ligand, or was on Mo or a compound.", "A random 75 early fragments were searched again, about three times as hard and from another seed. In rev-vdW-DF2 that found a state over 0.1 eV lower (3% of a mean formation energy) in 6 of them, by at most 0.8 eV. The larger ones among them had had about 50 to 65 starts on PET-MAD, where later ones have 112."], "adsorption_energy_eV": {"reaction": "CH3CH2CH3(g) → CH3CH2CH3*", "rev-vdW-DF2": -0.37, "r²SCAN+rVV10": -0.43, "optB88-vdW": -0.43, "RPBE": 0.21, "range": "0.64 eV, 178% of their mean size (0.06 eV without RPBE)", "signs": "differ, but only by RPBE's"}, "formation_energy_eV": {"reaction": "3 CH4(g) → CH3CH2CH3* + 2 H2(g)", "rev-vdW-DF2": 0.96, "r²SCAN+rVV10": 1.08, "optB88-vdW": 0.91, "RPBE": 1.81, "range": "0.90 eV, 76% of their mean size (0.17 eV without RPBE)", "signs": "agree"}, "desorption": {"about": "Whole, by detailed balance with an ideal gas, assuming that every collision sticks with no barrier, on 15 sites a nm². It may react sooner. The adsorbate's atoms vibrate harmonically on a rigid slab, with imaginary modes and those under 50 cm⁻¹ raised to that, which understates the entropy of what is loosely bound.", "°C": [200, 300, 400], "rev-vdW-DF2_zero_point_change_on_adsorbing_eV": -0.02, "free_energy_of_adsorption_at_10_Pa_eV": {"rev-vdW-DF2": [0.71, 0.93, 1.14], "r²SCAN+rVV10": [0.65, 0.87, 1.08], "optB88-vdW": [0.65, 0.87, 1.08]}, "log10_rate_constant_per_s": {"rev-vdW-DF2": [11.6, 12.2, 12.6], "r²SCAN+rVV10": [11.0, 11.7, 12.1], "optB88-vdW": [11.0, 11.7, 12.1], "range": [0.6, 0.5, 0.5]}, "unbound_at_this_structure_or_too_weakly_bound_for_a_rate_in": ["RPBE"]}, "in_rev-vdW-DF2": {"bonded": "no bond to the slab", "bonds_to_the_slab_Å": "none, and the nearest contact is 2.12 Å", "own_bonds_Å": {"C1–C5": 1.52, "C5–C8": 1.52}, "bader_charge_e": -0.0, "bader_charges_e": {"C1": 0.03, "C5": 0.06, "C8": 0.03}, "work_function_eV": {"clean": 5.14, "with_it": 4.74}, "largest_move_of_a_slab_atom_Å": 0.03, "wavenumbers_cm-1": "10 30 43 90 99 139 232 280 365 703 863 866 902 1044 1137 1154 1197 1307 1343 1350 1368 1426 1435 1444 1448 2560 2925 2928 2945 2986 2991 2994 2996", "structure_Å": "C1 0.00 0.00 3.62; H2 0.13 1.02 3.23; H3 0.02 0.05 4.72; H4 0.87 -0.60 3.30; C5 -1.30 -0.62 3.14; H6 -1.30 -0.61 2.01; H7 -2.16 0.01 3.41; C8 -1.51 -2.06 3.59; H9 -2.44 -2.48 3.18; H10 -1.58 -2.11 4.69; H11 -0.67 -2.70 3.28"}, "run_times": ["a search for a fragment's poses with the learned potential PET-MAD (75 atoms): 397 s on 16 vCPUs (Intel Xeon).", "relaxations with a learned potential, and not DFT (75 atoms): 26 s on one shared H100.", "rev-vdW-DF2 relaxation of a slab, 6 runs (64 to 75 atoms): 22 to 548 s each on 16 vCPUs (AMD EPYC, Intel Xeon).", "rev-vdW-DF2 single point on a slab, with a search for lower electronic states, 3 runs (64 to 75 atoms): 13 to 399 s each on 16 vCPUs (AMD EPYC, Intel Xeon).", "r²SCAN+rVV10 single point on a slab, with a search for lower electronic states, 2 runs (64 to 75 atoms): 79 to 130 s each on 16 vCPUs (AMD EPYC).", "optB88-vdW single point on a slab, with a search for lower electronic states, 2 runs (64 to 75 atoms): 22 to 58 s each on 16 vCPUs (AMD EPYC, Intel Xeon).", "RPBE single point on a slab, with a search for lower electronic states, 2 runs (64 to 75 atoms): 19 to 51 s each on 16 vCPUs (AMD EPYC, Intel Xeon).", "rev-vdW-DF2 force constants of an adsorbate by finite differences in the DFT code, 2 runs (75 atoms): 452 to 734 s each on 16 vCPUs (AMD EPYC)."]}